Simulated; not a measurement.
{"formula": "Cu6Hg3As4S12", "space_group": "R3", "property": "doping limits", "method": {"name": "r²SCAN supercells of the charged native defects, at one k-point, corrected for their size, and set against HSE06's band edges", "program": "VASP 6.6.1, with our DFT code for the band edges and the permittivity, and pydefect 0.10.1 for the correction", "known_error": "Where two crystals' limits differed by 0.75 eV or more, the one with the lower value had reached the higher measured carrier density in 26 of 26 p-type pairs, mostly against three oxides, and 36 of 47 n-type ones, and in wide gaps the limits can be too hopeful by 0.7 eV or more."}, "notes": ["A limit is the Fermi level at which the first of these native defects costs nothing, and says nothing of whether a dopant dissolves or is shallow.", "The remaining notes are on the crystal's structure and ground state.", "r²SCAN puts Cu's and Ag's filled d levels too high, so such a compound's gap is typically 0.6 to 1.1 eV too narrow, and can close."], "caution": "Some of these results are doubtful; see the notes after them.", "values": {"host_band_gap_eV": 1.25, "p_type_limit_above_valence_band_eV": -0.08, "n_type_limit_below_conduction_band_eV": 0.88, "growth_for_these_limits": "the only one that competing phases leave"}, "structure": {"cell": {"a": 13.78, "c": 9.332}, "sites": [["Cu", "9b", 0.0347, 0.5964, 0], ["Cu", "9b", 0.0515, 0.1551, 0.6728], ["Hg", "9b", 0.109, 0.3638, 0.9971], ["As", "3a", 0, 0, 0.3093], ["As", "9b", 0.1698, 0.1164, 0.9906], ["S", "9b", 0.0386, 0.6099, 0.754], ["S", "9b", 0.0588, 0.1665, 0.4266], ["S", "9b", 0.11, 0.3448, 0.7197], ["S", "9b", 0.1933, 0.1295, 0.7486]], "relaxed_in": "r²SCAN", "starting_structure": "a measured one from the Crystallography Open Database"}, "ground_state": {"method": "r²SCAN", "program": "our DFT code", "energy_above_hull_meV_per_atom": 29, "magnetic_order": "none"}, "notes_on_the_results": {"notes": ["The limits are from vacancies of Cu, Hg, As and S; the vacancy of a whole AsS₃ ion; interstitial Cu, Hg, As and S; the antisites S on Cu, S on Hg, S on As, Cu on S, Hg on S, Hg on Cu, As on Cu, As on Hg, Cu on Hg, Cu on As, Hg on As and As on S. Of the sites of S, only three were calculated. Net charges are in brackets, with any spin. With its electrons paired, each is taken at its usual charges, or, if it has none, at growing charges of both signs, up to one that is too great for it, and beyond 4 only as far as its ions' full charges lead. Unpaired electrons are tried where one of those states has a level for them. A listed state needn't be the defect's stable one anywhere in the gap, and at a high charge may include carriers that the host traps beside it. No molecular ion was calculated as an interstitial. The supercell has 50 atoms, and its images lie 10.1 Å apart. There, at one mean-value k-point, away from Γ, VASP relaxed 125 defect structures with PBEsol, and then, with r²SCAN, each defect's best at each charge that it held. A relaxation stops, often at its first step in the second functional, once it is predicted to gain under 4 meV more in the first or 8 meV in the second, and that gain is counted. One that runs out of steps may have up to 50 meV left. The size correction (after Kumagai and Oba) uses a static permittivity of 15.3 to 15.5 by axis, from our DFT code's perturbation theory with r²SCAN. That functional gives this crystal a direct gap of only 0.53 eV, so the permittivity is a rough one, from a coarse k-mesh that avoids the points of high symmetry.", "Aligned by the mean electrostatic potential, HSE06's valence-band top lies 0.53 eV below r²SCAN's, and its conduction-band bottom 0.17 eV above r²SCAN's, whose gap is 0.54 eV with the supercell's settings. These values leave out spin–orbit coupling, which hardly changes the ground state's gap. The chemical potentials are bounded by the crystal's competing phases, calculated in our DFT code with r²SCAN at 0 K. Any lower form of its own formula is ignored. These energies put the crystal 29 meV per atom above its competing phases of other formulas, which is within the functional's error, so it is taken as level with them, which narrows the chemical potentials' range or fixes them.", "p-type limit: −0.08 eV, counted from the valence-band top into the gap, and so inside the band. Only with the Fermi level there would Hg on Cu (+) cost nothing. By HSE06's edges that is too near the edge to tell whether p-type doping is hindered. This is with chemical potentials, counted from the elements at 0 K, of −0.45 eV for Cu, −0.14 eV for Hg, 0.00 eV for As and −0.34 eV for S, in equilibrium with elemental As, solid As₄S₄ from the Materials Project, solid HgS from the Materials Project and solid Cu₉As₄S₁₂ (structure by analogy). The limit depends on how stable solid Cu₉As₄S₁₂ really is, for which only a predicted structure was used.", "In that growth, with the Fermi level at the valence-band top, the formation energies, in the order in which the donors would pin it, are 0.08 eV for Hg on Cu (+), 1.12 eV for As on Cu (2+), 2.19 eV for interstitial As (3+), 1.51 eV for Hg on S (2+), 0.77 eV for As on Hg (+), 2.54 eV for the AsS₃ vacancy (3+), 1.82 eV for interstitial Hg (2+), 1.86 eV for the S vacancy (2+), 0.95 eV for interstitial Cu (+), 0.95 eV for Hg on S (+, spin 1/2), 3.50 eV for Cu on S (3+), 2.35 eV for interstitial As (2+, spin 1/2), 1.37 eV for S on As (+), 1.41 eV for As on Cu (+, spin 1/2), 2.11 eV for Cu on S (+), 2.41 eV for interstitial Hg (+, spin 1/2) and 2.88 eV for S on Cu (+). Where a defect costs more at a greater charge, by these energies it never takes that charge with the Fermi level in the gap. Hg on Cu (+) has 4 S at 2.55 Å, where Cu had 4 S at 2.30 Å.", "n-type limit: 0.88 eV, counted from the conduction-band bottom into the gap. With the Fermi level there, Cu on Hg (−) costs nothing. This is in the same growth. The limit depends on how stable solid Cu₉As₄S₁₂ really is, for which only a predicted structure was used.", "In that growth, with the Fermi level at the conduction-band bottom, the formation energies, in the order in which the acceptors would pin it, are −0.88 eV for Cu on Hg (−), −0.60 eV for the Cu vacancy (−), −1.14 eV for the Hg vacancy (2−), −0.28 eV for As on S (−), −0.53 eV for the S vacancy (2−), −0.25 eV for Cu on As (2−), −0.14 eV for the S vacancy (3−, spin 1/2), −0.02 eV for Hg on As (−), 0.03 eV for Cu on As (−, spin 1/2), 0.29 eV for the As vacancy (3−), 0.26 eV for the As vacancy (2−, spin 1/2), 0.95 eV for Cu on S (3−), 1.69 eV for Hg on S (4−), 0.86 eV for Cu on S (2−, spin 1/2), 1.94 eV for Cu on S (4−, spin 1/2), 1.52 eV for Hg on S (3−, spin 1/2), 1.02 eV for Hg on S (2−), 1.26 eV for interstitial S (2−), 1.05 eV for Cu on S (−), 1.32 eV for Hg on S (−, spin 1/2) and 2.22 eV for interstitial S (−, spin 1/2). Where a defect costs more at a greater charge, by these energies it never takes that charge with the Fermi level in the gap. Cu on Hg (−) has 4 S at 2.33 to 2.36 Å, where Hg had 4 S at 2.54 to 2.60 Å.", "The S vacancy (+), interstitial As (5+), interstitial As (4+), S on Cu (3+), S on Cu (2+), S on Hg (4+), S on Hg (2+), S on Hg (3+), S on Hg (+), Cu on S (2+), Hg on S (4+), Hg on S (3+), As on Cu (4+), As on Cu (3+), As on Hg (3+) and As on Hg (2+) are left out, since each doesn't hold that charge here, and takes electrons from the valence band or from distant atoms. Whether a defect holds a charge was tested only in PBEsol or r²SCAN, so a state that is left out might be held with the Fermi level between r²SCAN's band edge and HSE06's. The p-type limit lies beyond r²SCAN's own band edge, so such a state could pin the Fermi level sooner. A hole or an electron in a wide orbital that is made of a band's own states is taken to move with that band's edge from r²SCAN to HSE06. The formation energies above include that change, which is 1.06 eV for the S vacancy (2+), 1.06 eV for S on Cu (+), 1.06 eV for Cu on S (+), 1.06 eV for Cu on S (3+), 1.06 eV for Hg on S (2+), 0.53 eV for interstitial S (−, spin 1/2) and 0.17 eV for Cu on S (4−, spin 1/2)."]}, "run_times": {"this_property": ["Our DFT code, HSE06 single point with band energies (25 atoms, 28 k-points, bands at 2 k-points): 4.8 min on 16 vCPUs (AMD EPYC).", "Our DFT code, r²SCAN single point with band energies (25 atoms, 54 k-points, bands at 4 k-points): 15 s on 16 vCPUs (AMD EPYC).", "Our DFT code, r²SCAN DFPT permittivity and Born charges with their ground state (25 atoms, 3×3×3 k-mesh): 11 min on 16 vCPUs (AMD EPYC).", "Our DFT code, r²SCAN DFPT Γ-point phonons with their ground state (25 atoms, 3×3×3 k-mesh): 2.9 min on 16 vCPUs (AMD EPYC).", "pydefect, finite-size charge corrections, 165 runs: 2 to 4 s each on 4 vCPUs, summing to 6.5 min.", "Its runs, timed or not, include those on the perfect crystal, and any on an element, but not those behind its hull of competing phases."]}}